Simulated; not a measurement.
{"material": "Ti(0001) on Ta₂C(01−12) (anti-CdI₂ structure)", "family": "metal films on ceramics with which they would react", "design": {"metal": "Ti(0001)", "substrate": "Ta2C(01-12)"}, "interface": "Ti(0001) on Ta₂C(01−12) (anti-CdI₂ structure)", "metal_structure": "hcp", "model": "A clean film on a clean face, at 0 K. It is strained to a common cell with at least six of its atoms to a layer, and never to a smaller one or a multiple of that, even where the two lattices match, so it usually meets the face at many different sites. The work of adhesion is the work to part them, or twice the metal's surface energy if that is less. The contact angle follows from it by the Young–Dupré equation.", "method": "r²SCAN+rVV10 with PAW at 450 eV, in the DFT code. The learned potential PET-MAD searched for the face's reconstruction and the film's placing, and DFT relaxed the lowest that it found, with the ceramic's lower half held and the film's outer layers rigid. There is no dipole correction. Each material's crystal and surface energy, and an insulator's band edges, were calculated once beforehand, and aren't among this design's timed runs.", "check_against_measurements": {"summary": "This method failed its check. On 45 pairs that would react, changes in the work of adhesion were 1.3 J/m² from those of liquid drops, mostly read at second hand, where 0.45 was allowed and predicting none gives 0.94. Under half of the large changes had the right sign. The drops' works were divided by 0.78, for temperature. A real drop lies on the products of its reaction, while this film lies on the unreacted crystal. The angle was not scored, and the height and any barrier are unchecked.", "properties": {}}, "caution": "Some of these results are doubtful; see the notes after them.", "work_of_adhesion_J_per_m2": 4.19, "work_to_part_J_per_m2": 4.19, "work_to_part_before_sides_relax_J_per_m2": 5.58, "work_to_part_by_PET_MAD_J_per_m2": 4.04, "given_back_as_sides_relax_J_per_m2": {"film": 1.16, "ceramic": 0.23}, "contact_angle_degrees": 42, "metal_surface_energy_J_per_m2": 2.4, "ceramic_surface_energy_mean_of_both_faces_J_per_m2": 3.46, "first_layer_above_highest_ceramic_atom_angstrom": 1.78, "first_layer_to_nearest_ceramic_atom": {"Ti–Ta": {"least_angstrom": 2.67, "mean_angstrom": 2.87, "film_atoms": 12, "film_atoms_near_the_least": 10, "near_means_within_angstrom": 0.35}, "Ti–C": {"least_angstrom": 2.15, "mean_angstrom": 3.26, "film_atoms": 12, "film_atoms_near_the_least": 4, "near_means_within_angstrom": 0.35}}, "in_the_top_angstrom_of_a_cell_of_the_bare_face": "2 Ta and 1 C", "area_angstrom2": 90.5, "film_principal_strains": [0.0469, -0.0293], "angle_as_laid_between_film_shortest_in_plane_bond_and_face_shortest_repeat_degrees": 25.2, "k_mesh": [3, 2, 1], "crystals": ["Ta₂C is indexed in P-3m1, with a = 3.103 Å, c = 4.933 Å, as DFT relaxed it. It started from the Crystallography Open Database's entry 8101059, which PET-MAD relaxed first."], "structure_relaxed_by_PET_MAD": {"cell_angstrom": [[3.103, 7.295, 0.0], [-9.308, 7.295, 0.0], [0.0, 0.0, 27.719]], "elements": ["Ta", "Ta", "Ta", "Ta", "C", "C", "C", "C", "Ta", "Ta", "Ta", "Ta", "Ta", "Ta", "Ta", "Ta", "C", "C", "C", "C", "Ta", "Ta", "Ta", "Ta", "Ta", "Ta", "Ta", "Ta", "C", "C", "C", "C", "Ta", "Ta", "Ta", "Ta", "Ta", "Ta", "Ta", "Ta", "C", "C", "C", "C", "Ta", "Ta", "Ta", "Ta", "Ta", "Ta", "Ta", "Ta", "C", "C", "C", "C", "Ta", "Ta", "Ta", "Ta", "Ti", "Ti", "Ti", "Ti", "Ti", "Ti", "Ti", "Ti", "Ti", "Ti", "Ti", "Ti", "Ti", "Ti", "Ti", "Ti", "Ti", "Ti", "Ti", "Ti", "Ti", "Ti", "Ti", "Ti", "Ti", "Ti", "Ti", "Ti", "Ti", "Ti", "Ti", "Ti", "Ti", "Ti", "Ti", "Ti", "Ti", "Ti", "Ti", "Ti", "Ti", "Ti", "Ti", "Ti", "Ti", "Ti", "Ti", "Ti"], "positions_angstrom": [[-4.653, 12.717, 5.5], [-4.653, 5.422, 5.5], [1.553, 5.422, 5.5], [-1.55, 5.422, 5.5], [-6.204, 11.224, 5.597], [-3.102, 11.224, 5.597], [0.001, 3.929, 5.597], [-3.102, 3.929, 5.597], [-4.653, 9.789, 6.101], [-1.55, 9.789, 6.101], [-7.756, 9.789, 6.101], [-1.55, 2.494, 6.101], [-6.205, 7.457, 7.158], [-3.102, 7.457, 7.158], [0.001, 0.162, 7.158], [0.001, 7.457, 7.158], [-4.653, 13.24, 7.527], [-4.653, 5.945, 7.527], [1.552, 5.945, 7.527], [-1.551, 5.945, 7.527], [-6.205, 11.744, 7.847], [-3.102, 11.744, 7.847], [0.001, 4.449, 7.847], [-3.102, 4.449, 7.847], [-4.654, 9.426, 8.99], [-1.551, 9.426, 8.99], [-7.757, 9.426, 8.99], [-1.551, 2.131, 8.99], [-6.206, 7.919, 9.308], [-3.103, 7.919, 9.308], [0.0, 0.624, 9.308], [0.0, 7.919, 9.308], [-7.751, 6.424, 9.642], [-4.657, 6.426, 9.633], [1.553, 6.41, 9.649], [-1.554, 6.411, 9.647], [-6.213, 11.407, 10.833], [-3.126, 11.406, 10.786], [0.013, 4.139, 10.835], [-3.097, 4.103, 10.788], [-4.661, 9.912, 11.167], [-1.558, 9.906, 11.102], [-7.754, 9.913, 11.158], [-1.543, 2.607, 11.111], [-6.195, 8.403, 11.506], [-3.103, 8.39, 11.47], [0.006, 1.091, 11.456], [-0.01, 8.373, 11.452], [-4.674, 13.39, 12.605], [-4.654, 6.072, 12.554], [1.557, 6.155, 12.799], [-1.581, 6.12, 12.789], [-6.203, 11.902, 12.962], [-3.118, 11.945, 12.932], [-0.01, 4.608, 12.967], [-3.119, 4.586, 12.923], [-4.608, 10.424, 13.323], [-1.608, 10.408, 13.184], [-7.75, 10.4, 13.288], [-1.562, 3.07, 13.191], [-7.97, 21.331, 15.754], [-6.126, 19.363, 15.08], [-3.153, 15.614, 14.613], [-0.506, 15.223, 14.439], [-7.669, 17.176, 15.843], [-5.87, 15.4, 14.492], [-3.048, 12.654, 15.008], [-9.513, 19.291, 15.047], [-4.623, 21.444, 15.782], [-2.997, 19.46, 15.088], [0.89, 17.279, 15.76], [-6.394, 22.872, 14.35], [-9.35, 20.051, 17.674], [-6.711, 18.837, 17.703], [-4.659, 17.083, 16.686], [-2.007, 14.619, 17.069], [-9.56, 17.263, 17.732], [-6.842, 15.619, 17.787], [-4.728, 14.074, 16.997], [-2.897, 11.931, 17.644], [-6.421, 21.743, 17.704], [-3.89, 19.617, 17.68], [-1.855, 17.506, 16.789], [0.372, 15.862, 17.794], [-7.256, 20.038, 19.906], [-4.929, 18.214, 19.906], [-2.602, 16.391, 19.906], [-0.275, 14.567, 19.906], [-7.515, 16.999, 19.906], [-5.188, 15.175, 19.906], [-2.861, 13.351, 19.906], [-9.842, 18.822, 19.906], [-4.671, 21.254, 19.906], [-2.344, 19.43, 19.906], [-0.017, 17.606, 19.906], [-6.998, 23.078, 19.906], [-8.894, 20.241, 22.219], [-6.567, 18.417, 22.219], [-4.24, 16.593, 22.219], [-1.913, 14.77, 22.219], [-9.153, 17.201, 22.219], [-6.826, 15.378, 22.219], [-4.498, 13.554, 22.219], [-2.171, 11.73, 22.219], [-6.308, 21.457, 22.219], [-3.981, 19.633, 22.219], [-1.654, 17.809, 22.219], [0.673, 15.986, 22.219]]}, "structure_relaxed_by_DFT": {"cell_angstrom": [[3.103, 7.295, 0.0], [-9.308, 7.295, 0.0], [0.0, 0.0, 27.719]], "elements": ["Ta", "Ta", "Ta", "Ta", "C", "C", "C", "C", "Ta", "Ta", "Ta", "Ta", "Ta", "Ta", "Ta", "Ta", "C", "C", "C", "C", "Ta", "Ta", "Ta", "Ta", "Ta", "Ta", "Ta", "Ta", "C", "C", "C", "C", "Ta", "Ta", "Ta", "Ta", "Ta", "Ta", "Ta", "Ta", "C", "C", "C", "C", "Ta", "Ta", "Ta", "Ta", "Ta", "Ta", "Ta", "Ta", "C", "C", "C", "C", "Ta", "Ta", "Ta", "Ta", "Ti", "Ti", "Ti", "Ti", "Ti", "Ti", "Ti", "Ti", "Ti", "Ti", "Ti", "Ti", "Ti", "Ti", "Ti", "Ti", "Ti", "Ti", "Ti", "Ti", "Ti", "Ti", "Ti", "Ti", "Ti", "Ti", "Ti", "Ti", "Ti", "Ti", "Ti", "Ti", "Ti", "Ti", "Ti", "Ti", "Ti", "Ti", "Ti", "Ti", "Ti", "Ti", "Ti", "Ti", "Ti", "Ti", "Ti", "Ti"], "positions_angstrom": [[-4.653, 12.717, 5.5], [-4.653, 5.422, 5.5], [1.553, 5.422, 5.5], [-1.55, 5.422, 5.5], [-6.204, 11.224, 5.597], [-3.102, 11.224, 5.597], [0.001, 3.929, 5.597], [-3.102, 3.929, 5.597], [-4.653, 9.789, 6.101], [-1.55, 9.789, 6.101], [-7.756, 9.789, 6.101], [-1.55, 2.494, 6.101], [-6.205, 7.457, 7.158], [-3.102, 7.457, 7.158], [0.001, 0.162, 7.158], [0.001, 7.457, 7.158], [-4.653, 13.24, 7.527], [-4.653, 5.945, 7.527], [1.552, 5.945, 7.527], [-1.551, 5.945, 7.527], [-6.205, 11.744, 7.847], [-3.102, 11.744, 7.847], [0.001, 4.449, 7.847], [-3.102, 4.449, 7.847], [-4.654, 9.426, 8.99], [-1.551, 9.426, 8.99], [-7.757, 9.426, 8.99], [-1.551, 2.131, 8.99], [-6.206, 7.919, 9.308], [-3.103, 7.919, 9.308], [0.0, 0.624, 9.308], [0.0, 7.919, 9.308], [-7.754, 6.418, 9.627], [-4.658, 6.422, 9.618], [1.556, 6.404, 9.623], [-1.549, 6.406, 9.624], [-6.218, 11.395, 10.826], [-3.13, 11.4, 10.793], [0.005, 4.122, 10.815], [-3.103, 4.102, 10.773], [-4.66, 9.891, 11.139], [-1.559, 9.896, 11.07], [-7.765, 9.89, 11.121], [-1.552, 2.598, 11.08], [-6.196, 8.39, 11.515], [-3.1, 8.38, 11.452], [-0.003, 1.087, 11.445], [-0.009, 8.375, 11.421], [-4.692, 13.368, 12.603], [-4.657, 6.05, 12.532], [1.532, 6.105, 12.732], [-1.583, 6.092, 12.731], [-6.222, 11.888, 12.931], [-3.122, 11.927, 12.928], [-0.024, 4.594, 12.922], [-3.116, 4.568, 12.88], [-4.632, 10.411, 13.293], [-1.606, 10.385, 13.163], [-7.767, 10.372, 13.255], [-1.565, 3.062, 13.171], [-8.0, 21.348, 15.704], [-6.171, 19.345, 15.064], [-3.17, 15.627, 14.632], [-0.507, 15.235, 14.386], [-7.679, 17.178, 15.856], [-5.904, 15.401, 14.438], [-3.018, 12.61, 14.985], [-9.5, 19.263, 15.018], [-4.655, 21.414, 15.733], [-3.057, 19.391, 15.073], [0.995, 17.229, 15.745], [-6.367, 22.846, 14.25], [-9.291, 19.985, 17.604], [-6.68, 18.846, 17.662], [-4.654, 17.127, 16.659], [-1.959, 14.572, 17.047], [-9.588, 17.229, 17.749], [-6.838, 15.59, 17.727], [-4.692, 14.075, 16.881], [-2.886, 11.886, 17.587], [-6.452, 21.717, 17.687], [-3.866, 19.644, 17.64], [-1.849, 17.49, 16.717], [0.386, 15.891, 17.773], [-7.239, 20.039, 19.86], [-4.912, 18.216, 19.86], [-2.585, 16.392, 19.86], [-0.258, 14.568, 19.86], [-7.498, 17.0, 19.86], [-5.171, 15.176, 19.86], [-2.844, 13.352, 19.86], [-9.825, 18.824, 19.86], [-4.654, 21.255, 19.86], [-2.326, 19.432, 19.86], [0.001, 17.608, 19.86], [-6.981, 23.079, 19.86], [-8.877, 20.242, 22.173], [-6.55, 18.418, 22.173], [-4.223, 16.595, 22.173], [-1.896, 14.771, 22.173], [-9.136, 17.203, 22.173], [-6.808, 15.379, 22.173], [-4.481, 13.555, 22.173], [-2.154, 11.732, 22.173], [-6.291, 21.458, 22.173], [-3.964, 19.634, 22.173], [-1.637, 17.81, 22.173], [0.69, 15.987, 22.173]]}, "notes_on_the_results": {"warnings": ["The first layer's atoms have moved sideways against one another by 0.9 Å in rms, so that layer has turned or rearranged under the rest of the film, and the results are for that structure. In PET-MAD this placing takes 4.04 J/m² to part, against a median of 4.11 for all 16.", "By PET-MAD's energies of known phases, these two would react, by 0.04 eV an atom. This is their contact before any new phase has grown."]}, "run_times": ["search of a film's placings with PET-MAD (108 atoms): 108 s on 16 vCPUs (AMD EPYC).", "r²SCAN+rVV10 relaxation of a slab, 6 runs (48 to 108 atoms): 53 to 985 s each on 16 vCPUs (AMD EPYC, Intel Xeon)."]}